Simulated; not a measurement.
{"film": "amorphous In–Ga–Mg oxide (In:Ga:Mg = 1:1:1)", "defect": "a proton", "series": "Protons in whole cells of amorphous oxides, from film to film", "method": "Plane-wave PAW DFT in our DFT code, at the one k-point (¼, ¼, ¼) and at the film's own fixed lattice. r²SCAN found the structures, with the middle of a smooth cutoff at 330 eV in the searches and then at 540 eV. HSE06, DD-PBE0 and HISS are single points at those structures, at 510 eV. DD-PBE0 has 1/ε∞ = 0.3 of exact exchange, by the film's calculated ε∞, and HISS is a double range-separated hybrid. An even number of electrons was relaxed without spin, and then tested for a lower magnetic state in r²SCAN, but not in the hybrids. \"HSE06, relaxed\" has each structure converged again in HSE06. The search alone was at the k-point (½, ½, ½). A site is named by the metals about its O in the perfect film. The proton was relaxed from three starts on every O, and from more on the lower ones, with no anneal of the film. The hydride was relaxed in holes throughout the cell, and again about the lowest. A minimum or a hop wasn't kept if its atoms that move over 0.5 Å are 20 or more, and form a chain across the cell, and so join their own images. A glass can relax for good when it's disturbed. So at low or limiting minima the defect was undone and the film relaxed, and any gain of over 0.05 eV was added back there, and at each minimum that is nearer to that film than to the first. That test can miss a gain, so a low site may still owe some of its depth to one. It can also find a gain that a form hadn't taken, which puts that form too high. At −1, H was also searched throughout the cell as a hydroxyl beside two electrons that metals trap, mostly by drawing two metals together as the O between them made way, or by making room for a lone pair on any Sn, Sb or Ge. That search was at (¼, ¼, ¼), and passed over any form whose undoing left the glass itself lower. Each such form has its own correction for images. It had no hops, so how fast it arises is unknown. Hops between those minima were then tried in rounds, the likeliest to carry the flow first, by nudged elastic bands or from guessed saddles, and each saddle was converged and relaxed down both sides. It gets the lesser of their gains, and lies no lower than either. A converged elastic band also joins its own ends, at its top, and a low one that failed to was run longer, with twice the images. A band can step over a narrow saddle or a gain, or pass through a minimum or a hop that spans the cell, and so may join its ends too low. The search paired only minima whose O lie within 3.5 Å in the perfect film, and tried at most two hops between two O. But the film can shift two O together, so a last stage also allowed pairs whose O lie further apart, and any hop that was guessed to be low. It tried those that were likely to lower the way across, in up to six rounds. The long-range barrier is the top of the lowest way that was found from a site to its own periodic image, over the cell's lowest site, without the zero-point energy. The diffusivity D is that of one defect in equilibrium on the whole periodic network, as the mean of three axes. The search aims at the lowest way in any direction, so D is often that of one channel, which repeats from cell to cell. Rates are from harmonic transition-state theory with quantum modes and no thermal expansion, times Skodje and Truhlar's tunnelling factor for a parabolic barrier. A prefactor is one saddle's rate divided by exp(−barrier/kT), so it includes the zero-point energy, which the barrier leaves out. Every method's rate has r²SCAN's prefactor, in which any other mode within 15 cm⁻¹ of zero counts as 15. The modes are the whole cell's, at the search's settings. A site's share of the time includes its vibrations' free energy, and a rate from the lowest site counts only for that site's share. Only the sites and saddles that matter most were converged at 540 eV, and have their own hybrids and modes. The rest keep the search's energies, moved as those moved on average, though a hybrid can reorder them by a few tenths of an eV. A step's free energy is never taken as lower than that of either end. Where unconverged minima more than halved D in that way, the weightiest were converged too. A missed hop would make D too low, and a missed deeper site too high. A real film also has rarer and deeper sites than one cell, and other defects that trap, so fewer defects should move more slowly there. A formation energy has the Fermi level at the same method's conduction edge, with the atoms at rest, counts O from ½O₂ and H from ½H₂, and has Kumagai and Oba's correction for a charge's images, as the mean over the cell's converged structures at that charge. The level is the Fermi level at which the lowest forms that were found at the two charges tie, wherever they lie in the cell. It's counted from that edge, so one in the gap is negative. D at the edge is for the Fermi level at the conduction edge, if the proton freely becomes the cell's lowest hydride or, where that was searched, its lowest hydroxyl beside two trapped electrons, which are assumed not to move. It counts H's own three modes in each. A hydride can in fact hop, which may raise it by several decades where the (+1/−1) level is in the gap, while a lower form at −1 would lower it. A metal counts as bonded to O and to H within 2.65 and 2.45 Å for In, 2.35 and 2.2 Å for Ga and 2.65 and 2.45 Å for Mg. A bond to O is broken or made if it passes that by 0.15 Å on both sides.", "film's_making": "The film is modelled by 6 cubic and periodic cells of 154 atoms, with no surface and no hydrogen of their own. They're fully oxidised (In at +3, Ga at +3, Mg at +2), so no cation dopes them, and they have no carriers. A learned potential cooled each from a melt, at 30 K/ps from 1,900 to 700 K, at no pressure. Its cations began mixed at random, and cells so small can't show whether they would separate. r²SCAN relaxed the cells to zero pressure, though a cube keeps a shear stress, mostly of 1 to 2 GPa, and aged them: it put a vacancy (neutral, and +2) or a proton at each O, or a hydride beside each metal atom, relaxed, undid that and relaxed again, and kept forms that were over 0.04 eV lower with no O–O or metal–metal bond. A wider search can still find lower ones. A sputtered or ALD film isn't made so, and its structure may differ.", "known_errors": "The following tests are of the same methods in amorphous In–Ga–Zn oxides, and not in this film. In six cells of different compositions, r²SCAN's search went on with more starts at every O and about 70% more hops, but within its limits on which minima it pairs. That moved the barrier by at most 0.04 eV (3%), and D at 300 °C by at most 0.4 of a decade. An anneal by a learned potential, of 32 ps at up to 900 K, then led to a deeper site in two, by 0.12 and 0.18 eV (9 and 15% of the barrier, and about a decade in D), or in all six, by up to 0.5, if changes that span the cell count. In 14 cells the lowest site and the two weightiest saddles were converged again in a cell eight times as large, in r²SCAN at the lower cutoff and with no new search. The heights of 27 saddles moved by 0.12 eV (root mean square; 9% of the mean barrier), and by up to 0.3, while 1 didn't converge. None of those cells was of lowered density. Some of a site's depth in a hybrid may be a gain of the film's that r²SCAN lacks. The remaining tests were of single hops in such films. At the full cutoff and with opposite finite differences, 12 hops' r²SCAN prefactors moved by 0.08 of a decade (root mean square; 20%), but the harmonic approximation itself wasn't tested. At the same structures, 31 r²SCAN barriers differed in VASP by 0.05 eV (root mean square; 6%). Against the RPA at the same structures, 36 barriers of defects with H were on average 12% lower in r²SCAN, and 7 to 8% in HSE06 and DD-PBE0, while HISS's scattered by 12%. For 24 of bare vacancies, the root mean square difference was 5% in HSE06 and DD-PBE0, 10% in r²SCAN and 14% in HISS.", "lab_check": "Nothing that this method gives for defects in this film has been checked against measurements. Against six measured amorphous oxides with Sn or Mg, HSE06's gaps were on average 31% too narrow, and HISS's and DD-PBE0's 12 and 15% off (root mean squares). What follows is of the same method in oxides of In, Ga and Zn alone. For H⁺ in crystalline In₂O₃, HSE06's diffusivity at 450 °C was 6 times the measured one, within our bar of 30 times, but its activation energy was 44% (0.21 eV) too high, which misses our bar of 25%. In amorphous InGaZnO₄, HSE06's diffusivity (a geometric mean of eight cells) was off from four measured ones by a factor of 12 (from the logarithms' root mean square), within the bar of 30, being about 12 times too low at 100 °C and 19 times too high at 400. Its activation energy was 54% (0.44 eV) over the slope through those four, which misses the bar of 25%, and the other methods' were 46 to 68% over. The search was widened after the first comparison, in which HSE06 had a factor of 14 and 61%. The four are from one study, by way of a later paper's figure, of films rich in H whose ratio we took to be 1:1:1, and don't lie on one line: deuterium's slope up to 200 °C is 0.89 eV, and H's from 300 °C is 1.29. In crystalline ZnO, where we set no bar as measured slopes disagree, HSE06's diffusivity at 300 °C was about 85 times two measured ones, which traps may lower. Models of films' anneals and transistors' drift that were built on like calculations have missed their tests against measurements.", "cell": {"name": "cell 4", "atoms": "In22 Ga22 Mg22 O88", "side_Å": 12.46, "film's_density_g/cm³": 5.2, "defects_per_cm³": "5e+20"}, "search": "399 relaxations and 360 tried hops gave 278 minima and 270 saddles that were kept. Of those, 2 sites and 12 tops were converged at 540 eV and kept, which in r²SCAN at 300 °C have 100% of the defect's time and 78% of the resistance. The main ones are given.", "lowest_sites": [{"site": "O 143 (In2Mg)", "hydrogen": [{"nearest_O_Å": 1.026, "next_O_Å": 1.57, "between_those_O_Å": 2.6, "nearest_O's_metals": "Mg at 2.15 Å (5 O), In at 2.18 Å (6 O), In at 2.20 Å (5 O)", "Bader_charge_e": 0.62}], "film's_change": {"furthest_move": "O by 0.32 Å"}, "over_the_lowest_eV": {"r²SCAN": 0.0, "HSE06": 0.0, "DD-PBE0": 0.0, "HISS": 0.0, "HSE06, relaxed": 0.0}, "share_of_the_defect's_time_in_r²SCAN": {"100 °C": "82%", "400 °C": "70%"}}, {"site": "O 88 (InMg2)", "hydrogen": [{"nearest_O_Å": 1.04, "next_O_Å": 1.53, "between_those_O_Å": 2.57, "nearest_O's_metals": "Mg at 1.94 Å (5 O), In at 2.09 Å (4 O), Mg at 2.12 Å (5 O)", "Bader_charge_e": 0.63}], "film's_change": {"furthest_move": "O by 0.39 Å"}, "over_the_lowest_eV": {"r²SCAN": 0.07, "HSE06": 0.07, "DD-PBE0": 0.08, "HISS": 0.09, "HSE06, relaxed": 0.07}, "share_of_the_defect's_time_in_r²SCAN": {"100 °C": "18%", "400 °C": "30%"}}], "lowest_way_across_in_r²SCAN": {"steps": 22, "sites": "O 129 (In2Ga), O 111 (In2Ga), O 89 (In3Mg), O 148 (GaMg2), O 103 (In3Mg), O 143 (In2Mg), O 88 (InMg2), O 150 (In2Mg2), O 116 (In3), O 78 (In2Mg2), O 129 (In2Ga)"}, "limiting_steps": [{"step": "the proton turns on its O", "top": "a saddle", "sites": ["InMg2"], "H_moves_Å": 2.57, "film's_change": {"furthest_move": "In by 1.16 Å", "move_over_0.5_Å": "1 In and 1 O", "bonds_broken": "1 In–O", "bonds_made": "2 In–O"}, "hydrogen": [{"nearest_O_Å": 0.963, "next_O_Å": 2.14, "between_those_O_Å": 2.73, "nearest_O's_metals": "Mg at 1.92 Å (5 O), In at 2.10 Å (4 O)", "Bader_charge_e": 0.57}], "atoms_within_3.5_Å_of_the_moving_H_xyz": "H 0.00 0.00 0.00; O 0.39 -0.87 0.08; Mg -0.11 1.12 1.81; O -1.76 0.43 1.13; O 0.11 2.14 -0.05; In -0.36 -1.55 -1.76; Ga -0.72 1.81 -1.71; Mg 1.92 -1.60 0.99; O -1.34 0.17 -2.36; O 1.55 1.02 -2.07; Ga -3.06 0.91 -0.03; In 2.18 2.35 -0.55; O -1.90 -2.57 0.91; O 3.28 -0.92 -0.42; In -2.20 -1.20 2.41", "imaginary_wavenumber_cm⁻¹": 672, "over_the_lowest_site_eV": {"r²SCAN": 1.48, "HSE06": 1.53, "DD-PBE0": 1.57, "HISS": 1.66, "HSE06, relaxed": 1.53}, "prefactor_from_r²SCAN's_lowest_site_THz": {"100 °C": 320.0, "200 °C": 330.0, "300 °C": 340.0, "400 °C": 360.0}, "share_of_the_network's_resistance_in_r²SCAN": {"100 °C": "29%", "400 °C": "11%"}}, {"step": "the proton turns on its O", "top": "a saddle", "sites": ["In2Mg2"], "H_moves_Å": 2.31, "film's_change": {"furthest_move": "O by 1.00 Å", "move_over_0.5_Å": "1 O and 1 Mg", "bonds_broken": "1 In–O and 1 Mg–O", "bonds_made": "1 In–O and 1 Mg–O"}, "hydrogen": [{"nearest_O_Å": 0.967, "next_O_Å": 2.45, "between_those_O_Å": 3.28, "nearest_O's_metals": "Mg at 1.94 Å (4 O), In at 2.22 Å (6 O), In at 2.59 Å (6 O)", "Bader_charge_e": 0.53}], "atoms_within_3.5_Å_of_the_moving_H_xyz": "H 0.00 0.00 0.00; O -0.49 0.56 -0.61; Mg 0.38 -2.10 -0.57; Mg -0.45 2.13 0.52; O -0.18 -1.90 1.53; O 1.38 -1.08 -2.09; In -2.53 -0.23 -1.02; O -1.50 -2.10 -1.30; O 2.15 1.57 -1.16; O -2.77 -0.49 1.12; In 0.86 1.18 -2.73; O 1.08 2.56 1.61; O 2.27 -0.32 2.50; O 2.01 -2.76 0.52", "imaginary_wavenumber_cm⁻¹": 262, "over_the_lowest_site_eV": {"r²SCAN": 1.41, "HSE06": 1.4, "DD-PBE0": 1.39, "HISS": 1.38, "HSE06, relaxed": 1.39}, "prefactor_from_r²SCAN's_lowest_site_THz": {"100 °C": 65.0, "200 °C": 80.0, "300 °C": 93.0, "400 °C": 110.0}, "share_of_the_network's_resistance_in_r²SCAN": {"100 °C": "27%", "400 °C": "13%"}}, {"step": "the proton moves to another O", "top": "a saddle", "sites": ["In3Mg", "In2Ga"], "H_moves_Å": 1.73, "film's_change": {"furthest_move": "In by 0.99 Å", "move_over_0.5_Å": "2 In and 2 O", "bonds_broken": "3 In–O and 1 Mg–O", "bonds_made": "1 In–O"}, "hydrogen": [{"nearest_O_Å": 1.147, "next_O_Å": 1.23, "between_those_O_Å": 2.36, "nearest_O's_metals": "In at 2.11 Å (5 O), In at 2.14 Å (5 O), In at 2.31 Å (5 O)", "Bader_charge_e": 0.62}], "atoms_within_3.5_Å_of_the_moving_H_xyz": "H 0.00 0.00 0.00; O 0.79 0.50 -0.66; O -0.70 -0.76 0.67; Ga -1.52 -1.48 -0.81; In 2.16 -0.23 0.81; O -0.64 -1.11 -2.38; In 0.03 2.16 -1.72; O 1.89 -2.03 -0.40; In 1.46 -1.00 -2.28; In -1.36 -1.71 2.42; O -3.20 -0.75 -0.65; O 1.76 -0.59 2.83; O 2.44 1.79 1.54; Ga 1.10 2.99 1.21; O -0.47 2.68 2.06", "imaginary_wavenumber_cm⁻¹": 182, "over_the_lowest_site_eV": {"r²SCAN": 1.32, "HSE06": 1.26, "DD-PBE0": 1.25, "HISS": 1.23, "HSE06, relaxed": 1.26}, "prefactor_from_r²SCAN's_lowest_site_THz": {"100 °C": 23.0, "200 °C": 16.0, "300 °C": 12.0, "400 °C": 11.0}, "share_of_the_network's_resistance_in_r²SCAN": {"100 °C": "4%", "400 °C": "17%"}}, {"step": "the proton moves to another O", "top": "a saddle", "sites": ["In2Mg2", "In2Ga"], "H_moves_Å": 1.77, "film's_change": {"furthest_move": "In by 0.80 Å", "move_over_0.5_Å": "1 In", "bonds_made": "2 In–O"}, "hydrogen": [{"nearest_O_Å": 1.164, "next_O_Å": 1.32, "between_those_O_Å": 2.44, "nearest_O's_metals": "Ga at 1.88 Å (4 O), In at 2.14 Å (6 O), In at 2.39 Å (5 O)", "Bader_charge_e": 0.6}], "atoms_within_3.5_Å_of_the_moving_H_xyz": "H 0.00 0.00 0.00; O 0.96 0.45 -0.48; O -1.20 -0.56 0.06; In -0.23 0.09 -2.22; Mg -1.61 0.86 1.29; Mg -0.66 -2.53 0.25; O 0.38 -2.13 -1.58; O -0.04 1.42 2.29; Ga 2.00 2.00 -0.23; In 2.27 -1.51 -0.87; O -1.92 2.34 -0.26; Mg 1.82 0.41 2.44; O 2.73 -0.99 1.08; O 0.21 2.31 -2.35", "imaginary_wavenumber_cm⁻¹": 969, "over_the_lowest_site_eV": {"r²SCAN": 1.46, "HSE06": 1.52, "DD-PBE0": 1.56, "HISS": 1.64, "HSE06, relaxed": 1.51}, "prefactor_from_r²SCAN's_lowest_site_THz": {"100 °C": 4700.0, "200 °C": 2000.0, "300 °C": 1200.0, "400 °C": 860.0}, "share_of_the_network's_resistance_in_r²SCAN": {"100 °C": "3%", "400 °C": "5%"}, "sets_the_barrier_in": ["r²SCAN"]}, {"step": "the proton turns on its O", "top": "a saddle", "sites": ["InGa2Mg"], "H_moves_Å": 1.64, "film's_change": {"furthest_move": "O by 0.62 Å", "move_over_0.5_Å": "2 O"}, "hydrogen": [{"nearest_O_Å": 0.965, "next_O_Å": 2.32, "between_those_O_Å": 2.98, "nearest_O's_metals": "Ga at 1.94 Å (4 O), Ga at 1.96 Å (4 O)", "Bader_charge_e": 0.55}], "atoms_within_3.5_Å_of_the_moving_H_xyz": "H 0.00 0.00 0.00; O 0.02 -0.80 0.54; O 1.41 1.82 0.29; Ga -1.01 -0.23 2.11; In 0.20 1.96 -1.36; Ga 1.89 -1.25 0.81; O -1.58 0.97 -1.63; O 2.46 -1.25 -0.90; Mg 1.07 -1.96 -1.93; O -2.41 0.77 1.53; Mg -2.95 0.64 -0.32; O 0.38 0.56 3.03; O -0.02 -0.86 -3.06; O -2.86 -1.28 -1.10; Ga -1.89 -0.64 -2.68", "imaginary_wavenumber_cm⁻¹": 348, "over_the_lowest_site_eV": {"r²SCAN": 1.43, "HSE06": 1.45, "DD-PBE0": 1.44, "HISS": 1.4, "HSE06, relaxed": 1.46}, "prefactor_from_r²SCAN's_lowest_site_THz": {"100 °C": 30.0, "200 °C": 36.0, "300 °C": 41.0, "400 °C": 46.0}, "share_of_the_network's_resistance_in_r²SCAN": {"100 °C": "0%", "400 °C": "0%"}, "sets_the_barrier_in": ["HSE06", "DD-PBE0", "HISS", "HSE06, relaxed"]}], "long-range_barrier_eV": {"r²SCAN": 1.46, "HSE06": 1.45, "DD-PBE0": 1.44, "HISS": 1.4, "HSE06, relaxed": 1.47}, "its_range_across_methods": {"eV": 0.07, "percent_of_their_mean": 5}, "that_barrier_plus_the_lowest_site's_formation_energy_eV": {"r²SCAN": 0.51, "HSE06": 0.64, "DD-PBE0": 1.1, "HISS": 0.9, "HSE06, relaxed": 0.71}, "level_(+1/−1)_between_the_lowest_forms,_with_H⁻_alone_at_−1,_from_the_conduction_edge_eV": {"r²SCAN": 0.75, "HSE06": 0.6, "DD-PBE0": 0.1, "HISS": 0.23, "HSE06, relaxed": 0.55}, "that_level_with_the_lower_of_H⁻_and_a_hydroxyl_beside_two_trapped_electrons_eV": {"r²SCAN": 0.43, "HSE06": 0.25, "DD-PBE0": -0.21, "HISS": 0.0, "HSE06, relaxed": 0.2}, "methods_agree_on_that_one's_sign": false, "diffusivity": {"100 °C": {"log10_of_D_in_cm²/s": {"r²SCAN": -19.6, "HSE06": -19.9, "DD-PBE0": -20.1, "HISS": -20.5, "HSE06, relaxed": -19.8}, "range_in_decades": 0.8, "log10_of_D_at_the_edge": {"r²SCAN": -19.6, "HSE06": -19.9, "DD-PBE0": -25.3, "HISS": -20.6, "HSE06, relaxed": -19.8}, "proton's_over_deuteron's_in_r²SCAN": 1.4}, "200 °C": {"log10_of_D_in_cm²/s": {"r²SCAN": -15.6, "HSE06": -15.8, "DD-PBE0": -15.9, "HISS": -16.3, "HSE06, relaxed": -15.7}, "range_in_decades": 0.7, "log10_of_D_at_the_edge": {"r²SCAN": -15.6, "HSE06": -15.8, "DD-PBE0": -20.1, "HISS": -16.5, "HSE06, relaxed": -15.7}, "proton's_over_deuteron's_in_r²SCAN": 1.4}, "300 °C": {"log10_of_D_in_cm²/s": {"r²SCAN": -13.0, "HSE06": -13.1, "DD-PBE0": -13.2, "HISS": -13.6, "HSE06, relaxed": -13.1}, "range_in_decades": 0.6, "log10_of_D_at_the_edge": {"r²SCAN": -13.0, "HSE06": -13.1, "HSE06, relaxed": -13.1}, "proton's_over_deuteron's_in_r²SCAN": 1.4}, "400 °C": {"log10_of_D_in_cm²/s": {"r²SCAN": -11.1, "HSE06": -11.3, "DD-PBE0": -11.3, "HISS": -11.6, "HSE06, relaxed": -11.2}, "range_in_decades": 0.5, "log10_of_D_at_the_edge": {"r²SCAN": -11.1, "HSE06": -11.3, "DD-PBE0": -14.2, "HISS": -11.8, "HSE06, relaxed": -11.2}, "proton's_over_deuteron's_in_r²SCAN": 1.4}}, "Arrhenius_fit_of_D": {"activation_energy_eV": {"r²SCAN": 1.41, "HSE06": 1.43, "DD-PBE0": 1.45, "HISS": 1.47, "HSE06, relaxed": 1.43}, "log10_of_D0_in_cm²/s": {"r²SCAN": -0.6, "HSE06": -0.5, "DD-PBE0": -0.5, "HISS": -0.7, "HSE06, relaxed": -0.5}}, "notes": ["The defect was undone at 53 minima of charge +1, and the film gained under 0.05 eV at each."], "run_times": ["rough r²SCAN relaxations of a search, in our DFT code, 59 runs (154 atoms): 27 to 326 s each on 4 vCPUs (AMD EPYC, Intel Xeon).", "rough r²SCAN searches for saddles, from guesses or nudged elastic bands, with their descents, in our DFT code, 354 runs (155 atoms): 79 to 2,901 s each on 4 vCPUs (AMD EPYC, Intel Xeon).", "rough r²SCAN nudged elastic bands with twice the images, and their saddles and descents, in our DFT code, 3 runs (155 atoms): 611 to 723 s each on 8 vCPUs (AMD EPYC).", "r²SCAN relaxation and single point, in our DFT code, 2 runs (155 atoms): 138 to 517 s each on 8 vCPUs (AMD EPYC, Intel Xeon).", "single points in HSE06, DD-PBE0, HISS, with the search for lower states, in our DFT code, 12 runs (155 atoms): 36 to 78 s each on one H100.", "HSE06 relaxation and single point, in our DFT code, 2 runs (155 atoms): 22 to 37 s each on one H100.", "the whole cell's rough r²SCAN force constants, by finite differences, in our DFT code, 10 runs (155 atoms): 1,535 to 3,911 s each on 16 vCPUs (AMD EPYC, Intel Xeon).", "r²SCAN saddle search and single point, in our DFT code, 12 runs (155 atoms): 146 to 411 s each on 8 vCPUs (AMD EPYC, Intel Xeon).", "single points in HSE06, DD-PBE0, HISS, with the search for lower states, in our DFT code, 2 runs (155 atoms): 562 to 580 s each on 16 vCPUs (AMD EPYC).", "HSE06 saddle search and single point, in our DFT code, 9 runs (155 atoms): 25 to 41 s each on one H100.", "HSE06 saddle search and single point, in our DFT code, 3 runs (155 atoms): 515 to 701 s each on 16 vCPUs (AMD EPYC).", "the whole cell's rough r²SCAN force constants, by finite differences, in our DFT code, 4 runs (155 atoms): 127 to 174 s each on one H100.", "the molecule H₂ in each method, in our DFT code (2 atoms): 104 s on 8 vCPUs (AMD EPYC)."]}